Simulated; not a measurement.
{"formula": "ZrAl4C4", "space_group": "P-3m1", "property": "electron–phonon coupling and superconductivity", "method": {"name": "Harmonic phonons and their coupling to the electrons by linear response in r²SCAN, without spin–orbit coupling, and then the isotropic Eliashberg equations, with an assumed μ* of 0.13, the conventional value (arXiv:cond-mat/9604124), which we take at the phonons' root mean square energy", "program": "dft", "known_error": "In our tests on 39 superconductors it gave 0.3 to 5.5 times the measured transition temperature, and typically 1.3 times, on 20 its λ was typically 1.5 times the value inferred from experiment, and a few metals that hardly superconduct, or don't, got transitions of up to 12 K."}, "notes": ["The mesh of phonons stands for a supercell 13 Å wide. The electrons' smearing of 0.4 eV, with which the phonons were calculated, can hide a weak charge-density wave. For the sums over the Fermi surface, the phonons and their coupling were interpolated onto a much denser mesh.", "The anisotropic transition temperature is from equations that let the gap vary over the Fermi surface, and follow the density of states away from the Fermi level.", "A transition temperature of zero means that none was found down to 0.1 K."], "caution": "Some of these results are doubtful; see the notes after them.", "values": {"electron_phonon_coupling_lambda": 0.23, "lambda_by_the_element_that_moves": {"Zr": 0.06, "Al": 0.07, "C": 0.09}, "three_lowest_branches_share_of_lambda_percent": 20, "most_strongly_coupled_share_of_the_zone_that_gives_half_of_lambda_percent": 21, "superconducting_temperature_K": 0.0, "superconducting_temperature_at_other_mu_star_K": {"0.10": 0, "0.16": 0}, "superconducting_temperature_anisotropic_K": 0.15, "sommerfeld_coefficient_with_phonon_enhancement_mJ_per_K2_per_mol_of_formula_units": 2.8, "states_of_both_spins_at_fermi_level_per_eV_per_atom": 0.11, "plasma_energy_eV": 1.8, "root_mean_square_fermi_speed_1e6_m_per_s": 0.36, "coupling_weighted_logarithmic_mean_phonon_energy_meV": 37, "coupling_weighted_root_mean_square_phonon_energy_meV": 49, "lambda_times_mean_square_phonon_energy_meV2": 540, "phonon_energy_below_which_half_of_lambda_lies_meV": 44, "highest_phonon_energy_meV": 110}, "structure": {"cell": {"a": 3.34, "c": 21.992}, "sites": [["Zr", "2d", "1/3", "2/3", 0.0618], ["Al", "2c", 0, 0, 0.1662], ["Al", "2c", 0, 0, 0.3519], ["Al", "2d", "1/3", "2/3", 0.5452], ["Al", "2d", "1/3", "2/3", 0.7314], ["C", "1a", 0, 0, 0], ["C", "1b", 0, 0, 0.5], ["C", "2c", 0, 0, 0.2542], ["C", "2d", "1/3", "2/3", 0.6323], ["C", "2d", "1/3", "2/3", 0.8747]], "relaxed_in": "r²SCAN", "starting_structure": "a calculated one from the Materials Project"}, "ground_state": {"method": "r²SCAN", "program": "dft", "energy_above_hull_meV_per_atom": 18, "magnetic_order": "none"}, "notes_on_the_results": {"notes": ["With an eighth of the points on the mesh for the Fermi surface, λ comes out 4% higher. The density of states on the mesh for the Fermi surface is 8% below the converged one, so λ is probably about as much too low. The figure that is given for the states at the Fermi level is the converged one, and not the mesh's. There were 2 runs, in which the phonons' mesh, the k-points and the Fermi surface's mesh stood for supercells of the following widths. At 13, 27 and 80 Å, the Fermi surface wasn't well resolved, and λ was 0.22. The run at 13, 27 and 107 Å gave this result. The phonons' own mesh wasn't refined. At q = (0, 0, 0.5) and q = (0.5, 0, 0.5) in the reciprocal axes of the cell that is given, where a distortion would double the primitive cell, the phonons are merely interpolated, so an instability there could be missed.", "A run warned that the anisotropic equations gave gaps of both signs. An assumed μ* can then stand for too little repulsion, so their transition temperature may be too high."]}, "run_times": {"this_property": ["r²SCAN single point (18 atoms, 98 k-points): 9 s on 4 vCPUs (AMD EPYC).", "r²SCAN single point (18 atoms, 450 k-points): 7 s on 16 vCPUs (AMD EPYC).", "r²SCAN relaxation (18 atoms, 225 k-points, 3 steps): 8 s on 16 vCPUs (AMD EPYC).", "r²SCAN DFPT electron–phonon coupling with its ground state, Boltzmann resistivity and Eliashberg equations, 2 runs (18 atoms, 128 k-points, 16-point q-mesh): 37 min (3,456-point fine k- and q-mesh) and 38 min (8,192-point fine k- and q-mesh) on 60 vCPUs (Intel Xeon).", "Together these used 75 vCPU-hours."]}}